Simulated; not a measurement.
{"formula": "Li4(OH)3Br", "space_group": "P2_1/m", "property": "band gap", "method": {"name": "HSE06, without phonons or spin–orbit coupling, but for the values that name the coupling", "program": "dft"}, "structure": {"cell": {"a": 5.385, "b": 7.536, "c": 6.489, "beta": 93.14}, "sites": [["Li", "2e", 0.0732, 0.25, 0.4226], ["Li", "2e", 0.4007, 0.25, 0.19], ["Li", "4f", 0.3503, 0.5216, 0.6339], ["O", "2e", 0.7543, 0.25, 0.2669], ["O", "4f", 0.2896, 0.0552, 0.3539], ["H", "2e", 0.8351, 0.25, 0.1378], ["H", "4f", 0.1948, 0.5301, 0.272], ["Br", "2e", 0.1704, 0.25, 0.8339]], "relaxed_in": "r²SCAN", "starting_structure": "a measured one from the Crystallography Open Database"}, "values": {"band_gap_eV": 6.19, "gap_type": "direct", "valence_top_at": "Γ", "conduction_bottom_at": "Γ", "least_direct_gap_eV": 6.19, "band_gap_with_spin_orbit_eV": 6.15}, "ground_state": {"method": "r²SCAN", "program": "dft", "energy_above_hull_meV_per_atom": 0, "band_gap_eV": 5.23, "magnetic_order": "none"}, "notes_on_the_results": {"notes": ["The gap with spin–orbit coupling is HSE06's, less the 0.04 eV that the coupling takes from the gap in r²SCAN on this structure."], "on_the_method": {"known_error": "In our tests on 19 crystals other than halides to which it gave over 6 eV, HSE06 missed the measured gap, mostly an edge of absorption, by 0.65 eV on average, and was usually too narrow."}}, "run_times": {"this_property": ["HSE06 single point with band energies (22 atoms, 24 k-points, bands at 4 k-points): 18 s on 16 vCPUs (AMD EPYC).", "r²SCAN+SOC single point with band energies (22 atoms, 36 k-points, with a search for the band edges over many further k-points): 9 s on 16 vCPUs (AMD EPYC).", "Together these used 7.2 vCPU-minutes.", "Of these, the runs added for a study of the band edges with spin–orbit coupling (methods run: r²SCAN+SOC) used 2.4 vCPU-minutes.", "A calculation may also rest on runs that weren't added for it."]}}